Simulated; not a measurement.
{"material": "amorphous SiO₂/largely crystalline HfO₂ with an oxide layer of 50% Nb and 50% Zr, at 10.9×10¹⁴ cations/cm²", "family": "thinner and thicker dipole layers between amorphous silica and largely crystalline hafnia", "design": {"dopant": "Zr", "codopant": "Nb", "share": 50, "cations": 12}, "added_cations_1e14_per_cm2": {"Nb": 5.44, "Zr": 5.44}, "method": "Learned potentials made this structure. NEP89 quenched the two films, and PET-MAD relaxed them, and then, with every mass set to 25 u, melted the middle of the stack at 5000 K, held it at 3200 K for 4.5 ps, cooled it to 1400 K in 9 ps and then to 100 K, and relaxed it. r²SCAN at 500 eV (PAW, Γ point, dipole correction) then relaxed it for up to 12 steps, towards 0.12 eV/Å. Atoms tagged 0 stayed where the potentials put them, and those tagged 2 moved as one body. The undoped stacks' and crystalline oxides' values were calculated beforehand in the DFT code, with the same PAW files. A threshold shift is the vacuum step of a blank, which is the same stack with a layer of HfO₂, less this stack's. The blank's layer has as many cations as this one. What HSE06 adds to the blank is taken from a blank with eight. No cell was tested for whether bonds still join the silica to the hafnia.", "check_against_measurements": "At this dose the method failed its check. With La, Al and Y, mean shifts from the blank were 0.37 V off, where predicting no shift gives 0.29, though the three came out in the measured order. From the stack with no layer, which wasn't the check's zero, they were 0.20 V off. The measured values were interpolated or scaled from other doses, and the other elements and quantities are unchecked at this one. No measured shift was compared for Nb. No measured shift was compared for Zr.", "limits": "There is no silicon channel, gate metal or fixed charge, and the layer was put at the interface by hand. The potentials have no explicit long-range electrostatics. PET-MAD's energies favour large dipoles more than r²SCAN's do, so it probably exaggerates differences between layers. The slab's free faces can set its gap. The melt's height is fixed by an assumed volume for each oxide, which the added thickness mostly repeats.", "note": "This is one small glass. Its step scatters from glass to glass by 0.6 to 1.2 V, depending on the layer, so only the mean of many is a prediction. A state's shares are as the DFT code divides it among the atoms, and another division would give other shares.", "zero_of_the_shifts": "The blank only adds HfO₂ to HfO₂, which should shift nothing, yet its vacuum step lies 0.41 ± 0.05 V from that of the stack with no layer, for an unknown cause. So the zero of these shifts is unsure by about that much, and those from the blank were mostly more negative than the measured ones. This layer's mean shift is negative from the blank and positive from the stack with no layer, so the calculation doesn't show which way it moves a threshold.", "threshold_shift_of_all_cells_V": {"mean": -0.252, "standard_error": 0.07, "cells": 127, "mean_from_the_stack_with_no_layer": 0.148}, "r2SCAN": {"vacuum_step_hafnia_less_silica_eV": -1.217, "slab_gap_eV": 3.287, "highest_filled_state_shares": {"O": 0.95, "Si": 0.0, "Hf": 0.05, "Nb": 0.0, "Zr": 0.0}, "lowest_empty_state_shares": {"O": 0.33, "Si": 0.01, "Hf": 0.01, "Nb": 0.62, "Zr": 0.04}, "threshold_shift_V": -0.587, "largest_force_left_eV_per_angstrom": 0.114, "dopants": {"Nb": {"effective_coordination_number": 4.71, "oxygen_bond_angstrom": 1.924, "share_of_its_oxygens_on_Si": 0.19, "share_of_its_oxygens_on_Hf": 0.48}, "Zr": {"effective_coordination_number": 4.78, "oxygen_bond_angstrom": 2.049, "share_of_its_oxygens_on_Si": 0.27, "share_of_its_oxygens_on_Hf": 0.38}}, "Si_O_Si_bridges": 42, "oxygens_on_one_Si": 12, "O_O_bonds": 0}, "structure_from_the_learned_potentials": {"cell_angstrom": [10.5, 10.5, 31.0], "elements": "O O Si O O O O Si O O O Si O O O Si O Si Si O O O O O O O Si O Si Si O O O Si O O Si O Si O Si O O O O Si O O Si O Si O O O O Si O O Si O O Si Si O O Si Si O Si Si O O O O Hf O O O O O O O O O Hf Hf O Hf Hf O O Hf O Hf O O O Hf O Hf Hf O O O O O O Hf Hf O O O Hf Hf O O Hf O Hf O O Hf O O O Hf O O O O Hf Hf O Hf O O O Hf O O O O Hf Hf O O Nb O Zr Nb Zr O O O Nb O O O Zr Nb O O O O O O O Zr Zr O Nb Nb O Zr O O O O O O O O O", "tags": "100010011000011001001011001001101010111110011001111100111000010011110011221211122212221211122112112121212221221112121211222212211112221121112121111111111111111111111111111111111111111", "positions_angstrom": [[6.342, 9.032, 9.925], [10.329, 9.98, 5.493], [3.38, 1.358, 6.196], [6.757, 5.049, 8.39], [9.972, 8.245, 12.181], [6.169, 8.656, 5.693], [4.841, 9.188, 7.875], [3.291, 8.447, 11.287], [8.366, 6.698, 13.355], [3.032, 5.545, 5.268], [8.821, 7.913, 5.569], [7.364, 7.682, 6.236], [7.902, 3.769, 6.421], [8.156, 7.413, 10.576], [3.888, 2.797, 13.195], [0.332, 0.782, 6.311], [10.494, 8.426, 7.601], [4.34, 2.047, 9.135], [10.331, 9.633, 8.69], [9.469, 2.91, 8.417], [0.615, 2.324, 10.509], [4.723, 3.605, 9.017], [5.459, 5.784, 10.473], [5.479, 0.892, 9.264], [10.488, 4.592, 6.713], [1.016, 7.548, 5.302], [10.224, 3.48, 9.766], [3.54, 8.05, 5.93], [9.413, 3.357, 6.856], [8.405, 7.824, 12.166], [8.184, 2.008, 12.54], [0.295, 0.471, 7.915], [3.596, 2.04, 10.56], [10.304, 8.426, 5.971], [4.803, 0.457, 12.461], [1.853, 0.997, 5.876], [1.221, 10.219, 15.917], [7.359, 8.955, 12.631], [3.726, 1.592, 12.09], [5.299, 9.213, 15.255], [0.746, 1.673, 11.979], [9.912, 2.078, 5.989], [6.963, 6.157, 5.933], [6.727, 3.418, 10.619], [0.766, 4.614, 9.19], [3.625, 4.202, 6.034], [1.872, 6.428, 7.433], [2.01, 8.945, 12.139], [7.704, 8.407, 9.348], [3.747, 9.552, 10.197], [5.94, 4.471, 9.66], [0.72, 9.349, 10.0], [3.558, 1.579, 7.803], [3.666, 2.724, 5.345], [3.057, 6.915, 10.702], [5.093, 9.817, 9.323], [7.294, 1.478, 17.308], [4.324, 0.111, 5.729], [2.386, 6.914, 5.95], [5.187, 4.408, 6.402], [7.48, 7.823, 7.836], [0.516, 9.301, 11.614], [4.714, 9.126, 6.274], [2.556, 3.998, 7.258], [10.396, 0.254, 12.067], [7.892, 3.412, 11.788], [4.384, 6.372, 11.534], [10.035, 6.999, 17.965], [6.7, 4.818, 6.779], [1.29, 4.928, 7.669], [9.186, 3.987, 10.924], [8.785, 9.622, 9.183], [6.414, 5.771, 25.668], [1.163, 8.525, 23.907], [9.962, 3.319, 20.321], [1.155, 5.797, 23.716], [1.831, 10.296, 19.885], [4.199, 1.636, 16.989], [1.038, 0.733, 17.239], [4.667, 8.526, 23.895], [4.666, 0.551, 23.71], [6.414, 0.52, 25.663], [8.094, 4.284, 20.121], [2.911, 5.772, 25.662], [9.916, 9.644, 24.205], [8.162, 1.808, 25.3], [2.948, 4.719, 22.107], [8.162, 7.056, 25.297], [6.206, 3.534, 20.159], [1.238, 2.124, 19.981], [3.476, 9.679, 18.089], [4.663, 1.809, 25.294], [4.662, 3.275, 23.905], [4.669, 0.857, 21.624], [4.726, 7.434, 20.073], [9.913, 8.209, 25.732], [6.293, 8.62, 18.19], [8.364, 0.519, 21.46], [6.411, 8.212, 25.719], [2.766, 3.442, 20.511], [4.663, 7.061, 25.289], [6.484, 1.88, 21.255], [6.411, 2.962, 25.729], [4.215, 1.966, 19.878], [1.159, 3.272, 23.904], [9.91, 5.767, 25.668], [8.169, 8.521, 23.907], [1.169, 0.744, 21.613], [9.908, 4.391, 24.197], [9.91, 2.96, 25.725], [7.951, 9.538, 20.023], [6.225, 4.666, 21.89], [8.187, 5.974, 21.495], [2.91, 4.393, 24.197], [9.836, 4.633, 22.047], [2.917, 8.211, 25.719], [3.08, 8.749, 20.326], [9.917, 0.519, 25.676], [8.28, 8.11, 18.115], [4.845, 9.861, 20.304], [2.911, 2.961, 25.724], [2.916, 9.644, 24.194], [8.169, 0.546, 23.719], [4.664, 5.796, 23.712], [10.001, 9.961, 22.028], [1.162, 1.808, 25.296], [2.918, 0.52, 25.661], [4.41, 4.737, 19.991], [9.926, 1.968, 21.82], [6.53, 9.907, 22.077], [4.558, 6.077, 21.614], [6.413, 4.393, 24.199], [8.16, 3.268, 23.905], [1.16, 7.058, 25.296], [5.724, 3.794, 18.087], [1.813, 7.419, 19.334], [8.161, 5.796, 23.716], [1.01, 6.126, 21.636], [5.529, 1.884, 14.811], [2.942, 9.894, 22.08], [1.159, 0.55, 23.716], [2.888, 1.97, 21.978], [6.42, 9.644, 24.194], [2.752, 1.117, 18.464], [0.024, 10.458, 14.853], [9.582, 4.978, 15.45], [6.081, 2.586, 16.53], [2.61, 0.166, 15.229], [4.71, 8.569, 17.028], [9.323, 1.31, 14.125], [6.136, 10.082, 13.703], [7.616, 7.019, 19.769], [4.235, 5.307, 12.7], [7.204, 4.333, 12.963], [7.784, 5.886, 14.966], [4.611, 7.925, 12.161], [6.431, 7.234, 21.944], [7.795, 0.355, 14.547], [9.286, 1.185, 17.702], [1.291, 7.164, 17.593], [9.84, 7.091, 21.414], [9.467, 2.263, 15.74], [2.206, 1.148, 12.408], [1.636, 3.025, 15.542], [2.71, 3.365, 18.34], [1.551, 5.365, 16.952], [3.724, 6.79, 17.276], [3.885, 4.752, 17.596], [3.344, 2.006, 15.126], [1.089, 4.7, 20.214], [0.26, 3.934, 16.398], [6.379, 8.55, 20.522], [8.887, 1.554, 19.629], [5.386, 4.226, 13.893], [0.143, 2.502, 13.209], [7.883, 7.106, 16.343], [7.039, 3.951, 15.642], [9.199, 9.754, 17.56], [5.965, 6.039, 14.701], [2.768, 7.232, 21.718], [4.27, 4.003, 15.758], [10.104, 3.294, 18.047], [1.343, 8.643, 16.387]]}, "structure_after_r2SCAN": {"cell_angstrom": [10.5, 10.5, 31.0], "elements": "O O Si O O O O Si O O O Si O O O Si O Si Si O O O O O O O Si O Si Si O O O Si O O Si O Si O Si O O O O Si O O Si O Si O O O O Si O O Si O O Si Si O O Si Si O Si Si O O O O Hf O O O O O O O O O Hf Hf O Hf Hf O O Hf O Hf O O O Hf O Hf Hf O O O O O O Hf Hf O O O Hf Hf O O Hf O Hf O O Hf O O O Hf O O O O Hf Hf O Hf O O O Hf O O O O Hf Hf O O Nb O Zr Nb Zr O O O Nb O O O Zr Nb O O O O O O O Zr Zr O Nb Nb O Zr O O O O O O O O O", "tags": "100010011000011001001011001001101010111110011001111100111000010011110011221211122212221211122112112121212221221112121211222212211112221121112121111111111111111111111111111111111111111", "positions_angstrom": [[6.356, 9.045, 9.914], [10.329, 9.98, 5.493], [3.38, 1.358, 6.196], [6.757, 5.049, 8.39], [10.04, 8.292, 12.14], [6.169, 8.656, 5.693], [4.841, 9.188, 7.875], [3.333, 8.51, 11.276], [8.422, 6.698, 13.208], [3.032, 5.545, 5.268], [8.821, 7.913, 5.569], [7.364, 7.682, 6.236], [7.902, 3.769, 6.421], [8.207, 7.423, 10.52], [4.069, 2.838, 12.998], [0.332, 0.782, 6.311], [10.494, 8.426, 7.601], [4.354, 2.048, 9.101], [10.331, 9.633, 8.69], [9.469, 2.91, 8.417], [0.671, 2.352, 10.45], [4.723, 3.605, 9.017], [5.44, 5.813, 10.44], [5.51, 0.913, 9.251], [10.488, 4.592, 6.713], [1.016, 7.548, 5.302], [10.24, 3.489, 9.738], [3.54, 8.05, 5.93], [9.413, 3.357, 6.856], [8.471, 7.873, 12.09], [8.114, 1.903, 12.423], [0.295, 0.471, 7.915], [3.502, 1.98, 10.456], [10.304, 8.426, 5.971], [4.724, 0.415, 12.366], [1.853, 0.997, 5.876], [1.326, 10.133, 15.718], [7.466, 9.042, 12.533], [3.737, 1.616, 11.982], [5.411, 9.204, 15.05], [0.765, 1.775, 11.943], [9.912, 2.078, 5.989], [6.963, 6.157, 5.933], [6.687, 3.436, 10.635], [0.761, 4.642, 9.186], [3.625, 4.202, 6.034], [1.872, 6.428, 7.433], [2.075, 9.058, 12.134], [7.715, 8.427, 9.328], [3.754, 9.584, 10.151], [5.93, 4.488, 9.655], [0.754, 9.373, 9.98], [3.558, 1.579, 7.803], [3.666, 2.724, 5.345], [3.047, 6.975, 10.724], [5.115, 9.835, 9.306], [7.416, 1.415, 17.162], [4.324, 0.111, 5.729], [2.386, 6.914, 5.95], [5.187, 4.408, 6.402], [7.48, 7.823, 7.836], [0.58, 9.352, 11.589], [4.714, 9.126, 6.274], [2.556, 3.998, 7.258], [10.462, 0.321, 12.021], [7.909, 3.358, 11.741], [4.396, 6.432, 11.515], [10.188, 6.968, 17.792], [6.7, 4.818, 6.779], [1.29, 4.928, 7.669], [9.184, 3.949, 10.882], [8.788, 9.65, 9.177], [6.582, 5.866, 25.366], [1.331, 8.62, 23.605], [10.134, 3.368, 20.034], [1.323, 5.893, 23.414], [1.922, 10.276, 19.622], [4.306, 1.546, 16.744], [1.147, 0.676, 17.008], [4.835, 8.622, 23.593], [4.834, 0.647, 23.408], [6.582, 0.616, 25.361], [8.288, 4.352, 19.82], [3.079, 5.868, 25.36], [10.084, 9.74, 23.903], [8.33, 1.903, 24.998], [3.112, 4.79, 21.797], [8.33, 7.152, 24.995], [6.431, 3.606, 19.88], [1.4, 2.135, 19.694], [3.58, 9.625, 17.881], [4.831, 1.905, 24.992], [4.83, 3.371, 23.603], [4.819, 0.891, 21.326], [4.885, 7.454, 19.767], [10.081, 8.305, 25.43], [6.438, 8.616, 17.914], [8.518, 0.57, 21.172], [6.579, 8.308, 25.417], [2.926, 3.466, 20.237], [4.831, 7.157, 24.987], [6.625, 1.952, 20.941], [6.579, 3.057, 25.427], [4.279, 1.907, 19.588], [1.327, 3.368, 23.602], [10.078, 5.863, 25.366], [8.337, 8.617, 23.605], [1.316, 0.793, 21.327], [10.076, 4.487, 23.895], [10.078, 3.055, 25.423], [8.113, 9.568, 19.745], [6.407, 4.748, 21.59], [8.383, 6.056, 21.214], [3.078, 4.488, 23.895], [10.014, 4.716, 21.74], [3.085, 8.307, 25.416], [3.228, 8.773, 20.051], [10.085, 0.615, 25.374], [8.43, 8.081, 17.842], [5.002, 9.886, 20.011], [3.079, 3.056, 25.422], [3.084, 9.74, 23.892], [8.337, 0.641, 23.417], [4.832, 5.892, 23.41], [10.152, 10.029, 21.731], [1.33, 1.904, 24.994], [3.086, 0.616, 25.359], [4.572, 4.749, 19.692], [10.095, 2.044, 21.547], [6.677, 9.999, 21.776], [4.725, 6.13, 21.316], [6.581, 4.488, 23.897], [8.328, 3.364, 23.603], [1.328, 7.154, 24.994], [5.867, 3.72, 17.845], [1.944, 7.354, 19.17], [8.329, 5.891, 23.414], [1.205, 6.197, 21.303], [5.648, 1.74, 14.597], [3.122, 9.971, 21.779], [1.327, 0.645, 23.414], [3.038, 2.046, 21.719], [6.588, 9.74, 23.892], [2.855, 1.1, 18.233], [0.122, 10.357, 14.657], [9.712, 4.886, 15.202], [6.207, 2.469, 16.326], [2.724, 0.052, 15.032], [4.813, 8.533, 16.811], [9.392, 1.2, 13.97], [6.208, 10.195, 13.579], [7.768, 7.046, 19.503], [4.257, 5.397, 12.703], [7.337, 4.327, 12.929], [7.922, 5.785, 14.777], [4.667, 7.981, 12.109], [6.591, 7.327, 21.669], [7.887, 0.335, 14.535], [9.436, 1.138, 17.479], [1.438, 7.096, 17.401], [10.027, 7.168, 21.125], [9.623, 2.173, 15.572], [2.219, 1.333, 12.492], [1.793, 2.938, 15.287], [2.853, 3.355, 18.054], [1.654, 5.32, 16.7], [3.799, 6.762, 17.057], [4.042, 4.729, 17.379], [3.465, 1.883, 14.887], [1.264, 4.714, 19.922], [0.416, 3.865, 16.137], [6.53, 8.61, 20.233], [9.04, 1.589, 19.386], [5.453, 4.253, 13.78], [0.036, 2.604, 13.091], [8.071, 7.007, 16.143], [7.164, 3.831, 15.459], [9.346, 9.717, 17.287], [6.077, 5.99, 14.668], [2.968, 7.303, 21.488], [4.411, 3.888, 15.569], [10.277, 3.283, 17.798], [1.45, 8.566, 16.198]]}, "run_times": ["melt and quench of 2 cells with the learned potential PET-MAD, 64 runs (183 atoms): 2,606 to 5,944 s each on 4 vCPUs (AMD EPYC, Intel Xeon).", "r²SCAN relaxation, 127 runs (183 atoms): 111 to 763 s each on 16 vCPUs (AMD EPYC, Intel Xeon).", "HSE06 single point, 4 runs (183 atoms): 611 to 882 s each on 16 vCPUs (AMD EPYC, Intel Xeon)."]}